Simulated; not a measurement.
{"formula": "TlMgAsO4·6H2O", "space_group": "Pmn2_1", "property": "one free layer's structure and bands, and the energy to peel it off the crystal", "method": {"name": "r²SCAN+rVV10, with HSE06 for the gap that is marked so", "program": "dft", "known_error": "In our tests its exfoliation energies lay within the wide scatter of measurements for three crystals and 35% under the one measurement for a fourth, the gaps of 11 monolayers were on average a fifth narrower than tunnelling spectra give on a substrate (which itself narrows them), and the ionisation energies of three dichalcogenides were within 0.15 eV of the usual values on a substrate, so that with the narrow gaps their affinities came out 0.4 to 0.6 eV too large, while wide-gap BN's ionisation energy was 1.5 eV too small. Those tests were all without HSE06."}, "notes": ["Energies are for each Å² that the layer has in the crystal.", "The layers touch through hydrogen atoms and may be held by hydrogen bonds, which hold none of the crystals in our tests.", "X lies along the layer's a, and Y along its b.", "The layer's other figures leave out spin–orbit coupling.", "The shortest contact between the crystal's layers is H–O.", "The layer was relaxed with about 14 Å of vacuum between its images, keeping its symmetry, and wasn't tested for distortions or unstable vibrations.", "The space group and the ground state are the bulk crystal's, as are the sizes of the errors in the later notes, though their warnings about the method hold for the layer too.", "The remaining notes are on the crystal's structure and ground state.", "The gap in r²SCAN+rVV10 is typically 20 to 30% too narrow, by our tests.", "With spin–orbit coupling a gap in r²SCAN+rVV10 is usually too narrow, so it needn't be nearer the real one than the gap without."], "caution": "Some of these results are doubtful; see the notes after them.", "structure": {"free_layer": {"layer_group_in_its_standard_setting": "pm2_1n", "cell": {"a": 6.56, "b": 9.793, "gamma": 90.0}, "columns": ["element", "x", "y", "height_Å"], "atoms": [["Tl", 0.0, 0.043, -0.132], ["Tl", 0.5, 0.543, 0.132], ["Mg", 0.0, 0.3366, -2.057], ["Mg", 0.5, 0.8366, 2.057], ["H", 0.1125, 0.1402, -3.694], ["H", 0.8875, 0.1402, -3.694], ["H", 0.1544, 0.551, -3.299], ["H", 0.8456, 0.551, -3.299], ["H", 0.3167, 0.4942, -2.322], ["H", 0.6833, 0.4942, -2.322], ["H", 0.3248, 0.1891, -1.747], ["H", 0.6752, 0.1891, -1.747], ["H", 0.5, 0.9151, -0.647], ["H", 0.2081, 0.7471, -0.29], ["H", 0.7919, 0.7471, -0.29], ["H", 0.0, 0.5537, -0.144], ["H", 0.5, 0.0537, 0.144], ["H", 0.2919, 0.2471, 0.29], ["H", 0.7081, 0.2471, 0.29], ["H", 0.0, 0.4151, 0.647], ["H", 0.1752, 0.6891, 1.747], ["H", 0.8248, 0.6891, 1.747], ["H", 0.1833, 0.9942, 2.322], ["H", 0.8167, 0.9942, 2.322], ["H", 0.3456, 0.051, 3.299], ["H", 0.6544, 0.051, 3.299], ["H", 0.3875, 0.6402, 3.694], ["H", 0.6125, 0.6402, 3.694], ["As", 0.0, 0.7853, -2.265], ["As", 0.5, 0.2853, 2.265], ["O", 0.0, 0.2036, -3.734], ["O", 0.0, 0.6855, -3.594], ["O", 0.2131, 0.4645, -2.94], ["O", 0.7869, 0.4645, -2.94], ["O", 0.0, 0.9538, -2.466], ["O", 0.2119, 0.7381, -1.315], ["O", 0.7881, 0.7381, -1.315], ["O", 0.2254, 0.2273, -1.15], ["O", 0.7746, 0.2273, -1.15], ["O", 0.0, 0.4557, -0.233], ["O", 0.5, 0.9557, 0.233], ["O", 0.2746, 0.7273, 1.15], ["O", 0.7254, 0.7273, 1.15], ["O", 0.2881, 0.2382, 1.315], ["O", 0.7119, 0.2382, 1.315], ["O", 0.5, 0.4538, 2.466], ["O", 0.2869, 0.9645, 2.94], ["O", 0.7131, 0.9645, 2.94], ["O", 0.5, 0.1855, 3.594], ["O", 0.5, 0.7036, 3.734]], "relaxed_in": "r²SCAN+rVV10"}, "bulk_crystal": {"cell": {"a": 6.921, "b": 6.157, "c": 11.236}, "sites": [["Tl", "2a", 0, 0.1324, -0.0014], ["Mg", "2a", 0, 0.1169, 0.6564], ["H", "2a", 0, 0.6674, 0.6252], ["H", "2a", 0, 0.7771, 0.4967], ["H", "4b", 0.1148, 0.4952, 0.7736], ["H", "4b", 0.1774, 0.6901, 0.0835], ["H", "4b", 0.1799, 0.8934, 0.3052], ["H", "4b", 0.204, 0.2812, 0.465], ["H", "4b", 0.2417, 0.8669, 0.7891], ["As", "2a", 0, 0.5115, 0.2854], ["O", "2a", 0, 0.4312, 0.7324], ["O", "2a", 0, 0.5431, 0.1366], ["O", "2a", 0, 0.7589, 0.3524], ["O", "2a", 0, 0.8068, 0.5839], ["O", "4b", 0.2013, 0.3791, 0.33], ["O", "4b", 0.2042, 0.0216, 0.7792], ["O", "4b", 0.2234, 0.2149, 0.5449]], "relaxed_in": "r²SCAN+rVV10", "starting_structure": "a calculated one from the Materials Project"}}, "values": {"exfoliation_energy_meV_per_Å2": null, "exfoliation_energy_without_relaxing_the_layer_meV_per_Å2": 206.1, "layer_band_gap_eV": null, "layer_spacing_in_the_crystal_Å": 6.16, "shortest_contact_between_layers_Å": 1.59}, "ground_state": {"method": "r²SCAN+rVV10", "program": "dft", "energy_above_hull_meV_per_atom": 0, "magnetic_order": "none"}, "notes_on_the_results": {"notes": ["As the free layer relaxes it breaks or forms bonds (H–O goes from 1.63 to 1.03 Å), so it's no longer the crystal's layer. The state of the free layer is in doubt, since its cell was still changing at our limit on its steps. So the relaxed layer's figures are unreliable, and none is given as a value. Its structure is given as its runs left it.", "The layer changes its shape when it's freed, with atoms moving by up to 2.1 Å.", "The crystal's layers may have a better stacking, from which peeling would take more, but the search for it didn't settle.", "The layer's gap comes out indirect, with its valence top at a point 0.5 of the way from Γ to X and its conduction bottom at Γ, but by under 0.1 eV, too little for the method to settle.", "In HSE06, by the DFT code, at the same positions and without spin–orbit coupling, the layer's gap is 4.98 eV, direct or nearly so. The crystal's gap in HSE06 is 6.04 eV.", "In the DFT code's r²SCAN+rVV10, the layer's gap is 4.28 eV with spin–orbit coupling and 4.35 eV without."]}, "run_times": {"this_property": ["r²SCAN+rVV10 single point, 2 runs (50 atoms): 48 s (40 k-points) and 93 s (8 k-points, cell with vacuum) on 4 vCPUs (AMD EPYC).", "r²SCAN+rVV10 relaxation in a fixed cell, 2 runs (50 atoms, 8 k-points, cell with vacuum): 5 s (9 steps) and 9 s (22 steps) on one H100 GPU.", "r²SCAN+rVV10 relaxation in a fixed cell, 7 runs (50 atoms, 8 k-points, cell with vacuum): from 81 s (9 steps) to 3.9 min (12 steps) on 4 vCPUs, summing to 16 min.", "r²SCAN+rVV10 relaxation in a fixed cell, 2 runs (50 atoms, 8 k-points, cell with vacuum): 44 s (9 steps) and 1.7 min (10 steps) on 16 vCPUs.", "r²SCAN+rVV10 single point, 11 runs (50 atoms): from 12 s (6 k-points, cell with vacuum) to 20 s (40 k-points) on 16 vCPUs (AMD EPYC), summing to 3.0 min.", "r²SCAN+rVV10 single point with band energies, 4 runs (50 atoms, cell with vacuum): from 26 s (8 k-points, bands at 16 k-points) to 59 s (12 k-points, bands at 40 k-points) on 16 vCPUs (AMD EPYC), summing to 2.6 min.", "HSE06 single point with band energies (50 atoms, 4 k-points, bands at 1 k-point, cell with vacuum): 30 s on 32 vCPUs (AMD EPYC).", "HSE06 single point with band energies (50 atoms, 18 k-points, bands at 3 k-points): 37 s on 16 vCPUs (AMD EPYC).", "r²SCAN+rVV10+SOC single point with band energies (50 atoms, 6 k-points, bands at 13 k-points, cell with vacuum): 80 s on 16 vCPUs (AMD EPYC).", "Together these used 4.2 vCPU-hours and 14 s of an H100."]}}